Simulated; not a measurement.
{"formula": "Ce5Si3N9", "space_group": "Cmce", "property": "a calculation that gave no result", "of": {"calculation": "relaxation and ground state"}, "method": {"name": "r²SCAN", "program": "dft"}, "structure": {"cell": {"a": 10.565, "b": 11.254, "c": 15.749}, "sites": [["Ce", "8d", 0.2048, 0, 0], ["Ce", "8f", 0, 0.0057, 0.3882], ["Ce", "8f", 0, 0.0148, 0.8386], ["Ce", "16g", 0.2122, 0.2435, 0.6279], ["Si", "8e", 0.25, 0.034, 0.25], ["Si", "8f", 0, 0.2268, 0.2731], ["Si", "8f", 0, 0.2396, 0.4839], ["N", "8f", 0, 0.1358, 0.0503], ["N", "8f", 0, 0.1561, 0.7029], ["N", "8f", 0, 0.2226, 0.8765], ["N", "16g", 0.1248, 0.1317, 0.2584], ["N", "16g", 0.1328, 0.1452, 0.4986], ["N", "16g", 0.235, 0.0387, 0.8467]], "relaxed_in": null, "starting_structure": "a calculated one from the Materials Project"}, "notes_on_the_results": {"notes": ["It was stopped before it finished."]}, "run_times": {"relaxation_and_ground_state": ["The learned potential PET-MAD, first guess at the structure, which DFT may not use (68 atoms): 13 s on 4 vCPUs (Intel Xeon).", "r²SCAN single point, with its SCF unconverged, 10 runs (spin-polarised): from 6.1 min (68 atoms, 16 k-points) to 35 min (136 atoms, 16 k-points, light settings) on 16 vCPUs, summing to 3.4 h.", "r²SCAN single point, 62 runs (spin-polarised): from 3.5 min to 84 min (both of those: 68 atoms, 18 k-points, light settings) on 16 vCPUs, summing to 24 h.", "r²SCAN single point, 7 runs (spin-polarised): from 19 min (68 atoms, 18 k-points, light settings) to 1.7 h (68 atoms, 48 k-points) on 32 vCPUs, summing to 7.0 h.", "r²SCAN relaxation, with its SCF unconverged, 2 runs (68 atoms, spin-polarised): 19 min (32 k-points) and 24 min (48 k-points) on 16 vCPUs (Intel Xeon).", "r²SCAN relaxation, 2 runs (68 atoms, spin-polarised): 88 min (32 k-points, 8 steps) and 2.5 h (48 k-points, 4 steps) on 32 vCPUs (Intel Xeon).", "r²SCAN single point, 18 runs (68 atoms, 18 k-points, light settings): from 18 s to 6.9 min (spin-polarised) on 16 vCPUs, summing to 55 min.", "r²SCAN single point, stopped by an error (68 atoms, 18 k-points, spin-polarised, light settings): 24 min on 16 vCPUs (Intel Xeon).", "Together these used 821 vCPU-hours."]}}